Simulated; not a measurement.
{"formula": "LiPbPuBr6", "space_group": "P-31c", "property": "relaxed structure and formation energy", "method": {"name": "r²SCAN+U (U = 1 eV on Pu)", "program": "dft", "known_error": "On 18 oxides and halides of Np and Pu in our tests, each left out of the fit of its elements' energies, it missed measured formation enthalpies by 0.04 eV per atom on average, but, partly against estimated enthalpies, it put some halides 0.05 to 0.27 too low."}, "notes": ["A learned potential took the relaxation's first steps, and DFT finished it. No distortion of lower symmetry was looked for, except any that an order of spins or orbitals brings, so the crystal may be unstable against one.", "The values with spin–orbit coupling rest on a further run, with no atom moved and the spins started along c. All the others leave it out. Without spin–orbit coupling, the formation energy of a compound of Pb or Bi is probably too low.", "The hull is built from a list of measured and predicted phases of these elements, in the same method. Most of those were relaxed by a learned potential and then loosely by DFT, which in a few left the potential's cell as it was.", "The energies of the metals with a U, and of O₂, F₂ and Cl₂, each have a shift that is fitted to measured formation enthalpies.", "The density takes Pu's mass number as 244.", "The formation energy is relative to bcc Li, fcc Pb, Pu's fitted energy and solid Br₂.", "Our list of phases has no other structure of this formula, so none was compared.", "The moments on plutonium are the spins alone, without the orbital moment, which opposes the spin and is usually as large or larger. The real moments on plutonium, and their order, may be quite different, or they may vanish. With five 5f electrons plutonium's real moment is about 1 μB at most, and with six it is zero, so a larger spin here doesn't mean a larger real moment.", "Plutonium has no stable isotope, so this crystal is radioactive.", "The formation energy isn't corrected for spin–orbit coupling.", "Without spin–orbit coupling, the gap in r²SCAN+U of a compound of Pb, Bi or Po can be far wider than the real one, as it is in PbTe and Bi₂Te₃.", "With spin–orbit coupling a gap in r²SCAN+U is usually too narrow, so it needn't be nearer the real one than the gap without.", "r²SCAN+U can choose the wrong magnetic order, or give one to a crystal that really has none."], "caution": "Some of these results are doubtful; see the notes after them.", "values": {"formation_energy_eV_per_atom": -1.606, "energy_above_hull_meV_per_atom": 19, "band_gap_eV": 1.96, "gap_is_direct": true, "least_direct_gap_eV": 1.96, "density_g_per_cm3": 5.28, "volume_Å3_per_atom": 32.76, "magnetic_order": "ferromagnetic", "kind_of_order_is_decided_in_this_method": false, "net_moment_μB_per_formula_unit": 5.0, "band_gap_with_spin_orbit_eV": 1.76, "dimensions_of_bonding": 3, "is_polar": false, "nearest_neighbours_Å": {"Li–Br": 2.77, "Pu–Br": 2.89, "Pb–Br": 3.05}, "neighbours": {"Li": "6 Br at 2.77 Å [LiBr₆ octahedron]", "Pb": "6 Br at 3.05 Å [PbBr₆ octahedron]", "Pu": "6 Br at 2.89 Å [PuBr₆ octahedron, angles 83 to 93°]", "Br": "1 Li at 2.77 Å, 1 Pu at 2.89 Å and 1 Pb at 3.05 Å"}, "lowest_mixture_of_other_formulas": [{"formula": "PuBr3", "space_group": "C2/m", "share_of_atoms": 0.444, "formation_energy_eV_per_atom": -1.983, "structure_is_from": "the Materials Project"}, {"formula": "PbBr2", "space_group": "C2/c", "share_of_atoms": 0.333, "formation_energy_eV_per_atom": -1.07, "structure_is_from": "our own calculations"}, {"formula": "LiBr", "space_group": "P6_3mc", "share_of_atoms": 0.222, "formation_energy_eV_per_atom": -1.743, "structure_is_from": "the Materials Project"}], "energy_above_that_mixture_meV_per_atom": 19}, "structure": {"cell": {"a": 7.19, "c": 13.174}, "sites": [["Li", "2c", "1/3", "2/3", 0.25], ["Pb", "2b", 0, 0, 0], ["Pu", "2d", "2/3", "1/3", 0.25], ["Br", "12i", 0.0132, 0.3579, 0.1292]], "relaxed_in": "r²SCAN+U (U = 1 eV on Pu)", "before_relaxation": {"source": "a calculated one from the Alexandria database", "space_group": "P-31c", "cell": {"a": 7.23, "c": 13.235}, "sites": [["Li", "2c", "1/3", "2/3", 0.25], ["Pb", "2b", 0, 0, 0], ["Pu", "2d", "2/3", "1/3", 0.25], ["Br", "12i", 0.0111, 0.3573, 0.1304]]}}, "notes_on_the_results": {"notes": ["Through its 6 Br, Li shares edges with 3 Pu, and corners with 6 Pb. Through its 6 Br, Pb shares corners with 6 Li and 6 Pu. Through its 6 Br, Pu shares edges with 3 Li, and corners with 6 Pb.", "The PbBr₂ in the mixture lies 8 meV per atom below a measured form, which is in space group Pnma (COD 9009196).", "The LiBr in the mixture lies 7 meV per atom below its usual form, which is in space group Fm-3m (COD 9008664).", "The magnetic order is undecided, since the lowest states are too close to rank with confidence. The spins lie 7.2 Å or more apart and hardly couple, so they would be paramagnetic at all but the lowest temperatures.", "An order of the f orbitals strains the crystal by up to 0.5%, which is averaged out in the structure that is given.", "Occupations of the f shells' natural orbitals, out of 1 for each spin, with U = 1 eV on Pu: Pu, majority 1.00, 0.99 × 4, 0.08, 0.07 and minority 0.04 × 2, 0.03, 0.01 × 3, 0.00. These 5f orbitals are found without spin–orbit coupling, which would mix them, so the real states are combinations of them.", "The electrons with a U may settle in several states, and this is the lowest that a search found in this cell. The orbitals with a U have less symmetry than the starting structure, and the atoms were free to follow.", "The band gap is direct, at M. Both edges of the gap belong to the majority spin. The valence bands are as high at a point near k = (0.33, −0.17, 0.11), to within 0.01 eV. Here k is in the reciprocal axes of the conventional cell."]}, "run_times": {"relaxation_and_ground_state": ["The learned potential PET-OMat, first guess at the structure, which DFT may not use (18 atoms): 11 s on 4 vCPUs (Intel Xeon).", "r²SCAN+U single point, 13 runs (18 atoms, spin-polarised): from 36 s (8 k-points, light settings) to 14 min (32 k-points) on 4 vCPUs (Intel Xeon), summing to 42 min.", "r²SCAN+U single point, 9 runs (spin-polarised): from 18 s (36 atoms, 6 k-points, light settings) to 3.2 min (18 atoms, 32 k-points) on 16 vCPUs (Intel Xeon), summing to 8.4 min.", "r²SCAN+U search for the lowest filling of the orbitals, 3 runs (18 atoms, spin-polarised, light settings): from 36 s (4 k-points) to 7.5 min (2×2×2 k-mesh) on 4 vCPUs (Intel Xeon), summing to 12 min.", "r²SCAN+U single point, with its SCF unconverged, 2 runs (18 atoms, 32 k-points, spin-polarised): 12 to 19 min each on 4 vCPUs (Intel Xeon).", "r²SCAN+U relaxation, 5 runs (18 atoms, spin-polarised): from 3.1 min (60 k-points, 2 steps) to 13 min (16 k-points, 11 steps) on 16 vCPUs (Intel Xeon), summing to 26 min.", "r²SCAN+U single point with band energies, 3 runs (18 atoms, spin-polarised): from 35 s (12 k-points, bands at 16 k-points) to 67 s (60 k-points, bands at 52 k-points) on 16 vCPUs (Intel Xeon), summing to 2.8 min.", "r²SCAN+U+SOC single point with band energies, 2 runs (18 atoms, 12 k-points): 4.1 min (bands at 16 k-points) and 28 min (with a search for the band edges over many further k-points) on 16 vCPUs (Intel Xeon).", "Together these used 24 vCPU-hours."]}}